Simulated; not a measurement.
{"formula": "BaMnP2O7", "space_group": "P2_1/c", "property": "band gap", "method": {"name": "HSE06, without phonons or spin–orbit coupling", "program": "dft", "known_error": "We have no test on such salts of divalent manganese, and in our tests on ten ionic halides without moments, to which it gave 4 to 6 eV, HSE06 was 1.1 to 2.6 eV narrower than the measured band gap."}, "notes": ["Whether the gap is direct is judged in the zone of the magnetic cell, which is twice as large as the crystal's primitive cell and folds its bands.", "Excitations within a partly filled d shell can absorb light far below this gap.", "The remaining notes are on the crystal's structure and ground state.", "r²SCAN+U can choose the wrong magnetic order, or give one to a crystal that really has none."], "values": {"band_gap_eV": 5.45, "gap_type": "indirect", "least_direct_gap_eV": 5.48, "sizes_of_the_largest_moments_within_atomic_spheres_μB": {"Mn": 4.19}}, "structure": {"cell": {"a": 5.579, "b": 8.593, "c": 14.042, "beta": 112.97}, "sites": [["Ba", "4e", 0.0594, 0.1417, 0.2799], ["Mn", "4e", 0.4268, 0.1583, 0.6081], ["P", "4e", 0.2054, 0.693, 0.0184], ["P", "4e", 0.4138, 0.55, 0.6624], ["O", "4e", 0.0624, 0.1675, 0.4795], ["O", "4e", 0.2116, 0.6789, 0.9111], ["O", "4e", 0.2838, 0.6276, 0.5494], ["O", "4e", 0.2967, 0.0816, 0.796], ["O", "4e", 0.2898, 0.6254, 0.7312], ["O", "4e", 0.3431, 0.1211, 0.1479], ["O", "4e", 0.4132, 0.5925, 0.0985]], "relaxed_in": "r²SCAN+U (U = 1.7 eV on Mn)", "starting_structure": "a calculated one from the Materials Project"}, "ground_state": {"method": "r²SCAN+U", "program": "dft", "energy_above_hull_meV_per_atom": 0, "band_gap_eV": 4.41, "magnetic_order": "antiferromagnetic"}, "run_times": {"this_property": ["HSE06 single point with band energies (88 atoms, 4 k-points, bands at 1 k-point, spin-polarised): 87 s on 32 vCPUs (AMD EPYC)."]}}